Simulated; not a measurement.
{"formula": "La2InGe2", "space_group": "P4/mbm", "property": "surface energy and work function", "of": {"face": "(2 1 0)", "termination": "half a plane of In, with Ge at 0.40 Å beneath it as cut"}, "method": {"name": "r²SCAN on a slab", "program": "dft", "known_error": "In our r²SCAN tests, work functions were 0.2 eV too low on average and up to 0.7 (37 faces of 16 crystals), and five elements' mean surface energies within 21% of measurement; compounds' are untested."}, "notes": ["The surface stress is rough: in our test on one face of a metal, it went from 0.8 to 1.9 N/m with the mesh and the thickness.", "The cut leaves half of one plane on each side, and a face that ends in a whole plane can have very different values.", "The cut breaks 10.4 La–Ge (3.15 to 3.23 Å), 10.4 La–In (3.60 Å), 9.1 La–La (3.96 to 4.01 Å), 7.8 In–Ge (3.10 Å) and 1.3 Ge–Ge (2.52 Å) bonds per nm², for the two new faces together.", "The slab is bare and stoichiometric. A learned potential (PET-OMat) chose its cut and starting positions, from which r²SCAN relaxed it. A reconstruction may have been missed, and no other thickness was tried."], "caution": "The crystal's structure or ground state is in some doubt; see the notes after the results.", "structure": {"cell": {"a": 7.727, "c": 4.446}, "sites": [["La", "4g", 0.181, 0.681, 0], ["In", "2b", 0, 0, 0.5], ["Ge", "4h", 0.3849, 0.8849, 0.5]], "relaxed_in": "r²SCAN", "starting_structure": "a calculated one from the Materials Project", "slab": {"atoms": 60, "thickness_A": 10.4, "surface_cell": {"a": 4.45, "b": 34.56, "gamma": 90.0}}}, "values": {"surface_energy_J_per_m2": 0.82, "work_function_eV": 3.61, "tensile_surface_stress_averaged_over_directions_N_per_m": 0.8, "outer_atoms_move_out_from_slab_middle_A": {"In": -0.22}}, "ground_state": {"method": "r²SCAN", "program": "dft", "energy_above_hull_meV_per_atom": 0, "magnetic_order": "none"}, "notes_on_the_results": {"notes": ["Another cut of this face gives 0.84 J/m², as the mean of its two sides.", "The remaining notes are on the crystal's structure and ground state.", "Learned potentials relaxed some other structures of this formula and put them higher, and DFT didn't calculate them, so one may still be lower."]}, "run_times": {"this_property": ["The learned potential PET-OMat, first guess at the structure, which DFT may not use (10 atoms): 13 s on 4 vCPUs (AMD EPYC).", "The learned potential PET-OMat, screening and relaxations of candidate slabs, 3 runs (at most 112 atoms): from 39 s (1 face) to 3.7 min (11 faces) on 16 vCPUs (AMD EPYC), summing to 5.2 min.", "r²SCAN relaxation in a fixed cell, 6 runs (cell with vacuum): from 58 s (20 atoms, 45 k-points, 4 steps) to 4.1 min (60 atoms, 18 k-points, 6 steps) on 16 vCPUs (AMD EPYC), summing to 11 min.", "r²SCAN single point, 11 runs: from 16 s (10 atoms, 819 k-points) to 3.8 min (20 atoms, 494 k-points) on 16 vCPUs (AMD EPYC), summing to 16 min.", "Together these used 8.6 vCPU-hours.", "These runs were for 6 cuts of its faces together."]}}